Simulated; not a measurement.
{"formula": "V2NiSi", "space_group": "P4/mmm", "property": "magnetic moments under pressure", "method": {"name": "r²SCAN, from cells of slightly less and more volume with the shape and atoms relaxed, at 0 K", "program": "dft", "known_error": "In our tests of r²SCAN on three strongly magnetic metals, the net moment's fall with pressure was within 12% of the measured one in two of them, but three times too small in YFe₂, and in 29 crystals whose d ln m/d ln V was 1 or more, another meta-GGA found no magnetic order in half, and typically differed by a factor of two in the rest."}, "notes": ["The remaining notes are on the crystal's structure and ground state.", "r²SCAN can give a metal moments that are too large, or that the real one lacks, and can choose the wrong order."], "caution": "Some of these results are doubtful; see the notes after them.", "values": {"log_moment_slope_with_log_volume": 3.98, "hydrostatic_bulk_modulus_GPa": 182}, "structure": {"cell": {"a": 3.491, "c": 3.997}, "sites": [["V", "2e", 0, 0.5, 0.5], ["Ni", "1a", 0, 0, 0], ["Si", "1c", 0.5, 0.5, 0]], "relaxed_in": "r²SCAN", "starting_structure": "a calculated one from the Alexandria database"}, "ground_state": {"method": "r²SCAN", "program": "dft", "energy_above_hull_meV_per_atom": 51, "magnetic_order": "antiferromagnetic"}, "notes_on_the_results": {"notes": ["With 2% less and more volume (steps of 0.02 in ln V), and the shape and atoms relaxed, in the same magnetic order, the pressure changes by +3.80 and −3.50 GPa, which is a bulk modulus of 182 GPa. Each 1% of volume changes a by 0.36% and c by 0.29%.", "The integral of the spin density's size, which is 0.54 μB per atom, changes by −8.45% when squeezed and by +7.47% when stretched, so d ln m/d ln V is 3.98.", "In this method a strain lowers the structure's energy, so it is mechanically unstable, and these results are for it with its symmetry kept."]}, "run_times": {"this_property": ["r²SCAN relaxation in a fixed cell, 7 runs (8 atoms, 968 k-points, spin-polarised, 1 step): 8 to 25 s each on 16 vCPUs, summing to 98 s."]}}